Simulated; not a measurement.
{"formula": "Li3BO3", "space_group": "P2_1/c", "property": "point defect", "of": {"defect": "Ge on B's site"}, "method": {"name": "r²SCAN supercell at one k-point, searched from several starting structures in PBEsol, relaxed in VASP, given its energies by single points in our DFT code, corrected for its size, and set against HSE06's band edges", "program": "VASP 6.6.1 for the supercells' structures, with our DFT code for their energies, our DFT code for the band edges and the permittivity, and pydefect 0.10.1 for the correction", "known_error": "Twenty donors' levels were 0.15 eV from measured ones on average, but the seven deeper than 0.1 eV were 0.4 off and the worst 1.4; formation energies were 0.5 eV off for Schottky and Frenkel pairs, nearly all in halides, and a like calculation of neutral oxygen vacancies was 0.8 eV off. All those tests but the oxygen vacancies' had VASP's energies for the supercells, and not our DFT code's. The cells weren't relaxed again in our DFT code, which would usually change the energies only slightly. A capture's relaxation and emission peak are more sensitive to that."}, "notes": ["Charges from +1 to −1 were calculated, in a supercell of 112 atoms whose images lie 9.5 Å apart. There, at one mean-value k-point, away from Γ, VASP relaxed nine defect structures with PBEsol, and then, with r²SCAN, the best at each charge that the defect held. A relaxation stops, often at its first step in the second functional, once it is predicted to gain under 4 meV more in the first or 8 meV in the second, and that gain is counted. One that runs out of steps may have up to 50 meV left. The size correction (after Kumagai and Oba) uses a static permittivity of 5.3 to 8.5 by axis.", "The remaining notes are on the crystal's structure and ground state.", "The gap in r²SCAN is typically 20 to 30% too narrow, by our tests."], "caution": "Some of these results are doubtful; see the notes after them.", "structure": {"cell": {"a": 3.24, "b": 9.143, "c": 8.272, "beta": 101}, "sites": [["Li", "4e", 0.0087, 0.2324, 0.4826], ["Li", "4e", 0.2239, 0.0231, 0.8879], ["Li", "4e", 0.4076, 0.5729, 0.8671], ["B", "4e", 0.302, 0.1861, 0.2458], ["O", "4e", 0.1363, 0.1736, 0.7215], ["O", "4e", 0.2725, 0.0935, 0.1118], ["O", "4e", 0.4728, 0.1375, 0.4015]], "relaxed_in": "r²SCAN", "starting_structure": "a measured one from the Crystallography Open Database"}, "values": {"host_band_gap_eV": 7.27, "stable_charges": [1, -1], "further_charges_may_be_stable": true, "transition_levels": [{"charges": "+1/-1", "above_valence_band_eV": 4.09, "below_conduction_band_eV": 3.18}], "formation_energy_with_fermi_level_at_valence_band_top_eV": {"+1": -1.47, "0": 2.64, "-1": 6.7}, "formation_energy_with_fermi_level_in_mid_gap_eV": 2.17, "growth_for_these_energies": {"favours_the_defect": "most", "chemical_potentials_from_elements_at_0_K_eV": {"Ge": 0.0, "B": -2.44}, "in_equilibrium_with": ["elemental Ge", "solid Li₄GeO₄ from the Materials Project"]}, "capture_of_a_carrier": {"charge_before": -1, "captures": "hole", "zero_phonon_line_eV": 4.06, "relaxation_energy_eV": 1.45, "mean_phonon_energy_meV": 73, "huang_rhys_factor": null, "classical_barrier_to_nonradiative_capture_eV": null, "emission_peak_if_radiative_eV": 2.61, "emission_width_at_300_K_eV": 0.81}}, "ground_state": {"method": "r²SCAN", "program": "our DFT code", "energy_above_hull_meV_per_atom": 0, "magnetic_order": "none"}, "notes_on_the_results": {"notes": ["Aligned by the mean electrostatic potential, HSE06's valence-band top lies 0.88 eV below r²SCAN's, and its conduction-band bottom 0.26 eV above r²SCAN's, whose gap is 6.13 eV with the supercell's settings. Unless it is said below, a deep level stays put while those edges move, so its depth changes by that edge's shift.", "The formation energies and levels are from single points in our DFT code with r²SCAN, at the same k-point, on the structures that VASP relaxed: the perfect cell's and the defect's at charges of +1, 0 and −1. The elements' energies are our DFT code's too, as the chemical potentials are. The structures, the spins, the orbitals that decide which states count and the relaxation that follows a capture are VASP's. So are r²SCAN's own gap and band edges above, and the energy by which the perfect crystal traps a carrier, which therefore compares only roughly with the energies here.", "The level (+1/−1) takes more than one electron at once, but there the charge 0 lies 0.02 eV higher, so near that a negative U isn't shown.", "At a charge of +1, it has 4 O at 1.73 to 1.89 Å, where B had 3 O at 1.38 Å, and lies 0.5 Å off the site. At a charge of −1, it has 3 O at 1.81 to 1.87 Å, where B had 3 O at 1.38 Å, and lies 0.7 Å off the site.", "At a charge of −1 the defect can capture a hole from the valence-band top, which frees 4.06 eV. The atoms then move, by 2.6 amu^½ Å in mass-weighted distance, and give 1.45 eV to phonons, so the emission peaks at 2.61 eV. Of that relaxation, 0.47 eV is the correction for the cell's size, mostly for the ions' polarisation beyond it. The motion and its forces are only those within the cell. By the forces that set off that motion, the phonons' mean energy is 73 meV. That makes the band 0.77 eV wide at half its height in the cold, and 0.81 eV at 300 K. The classical barrier to capture and the Huang–Rhys factor are too sensitive to the small forces that were left on the initial structure to be given. Any error in HSE06's gap passes into these energies. This capture is at the level (0/−1), 4.06 eV above the valence-band top and 3.21 eV below the conduction-band bottom. That isn't among the levels above, since the state at a charge of 0 misses being stable by 0.02 eV where it comes nearest. In that state, with one unpaired electron and 53% of the atoms' spin on one Ge and one O, it has 3 O at 1.77 Å, where B had 3 O at 1.38 Å, and lies 0.5 Å off the site. Stiff modes rule the phonons' mean energy, so a Huang–Rhys factor made from it would be a lower bound. The hole is taken from its band's edge, though by this method it first traps itself in this crystal, by 0.97 eV, which would lower the zero-phonon line by as much. In our tests in GaN, this method's emission peaks were 0.15 to 0.9 eV too low.", "O₂ is taken as no richer than at 1000 K and 1 bar, and all else is at 0 K. With the Fermi level less than 1.47 eV above the valence-band top, or less than 0.57 eV below the conduction-band bottom, its energy is below zero, so it would form until it had pushed the Fermi level back. The supercell's shape and volume were held, and the strain around this Ge reaches its images, so the formation energies may be too high or too low.", "Only the nearest neighbours are listed, so longer bonds may be left out. HSE06 often makes so wide a gap too narrow, by a few tenths of an eV or, in the widest, by over 2 eV, so levels may lie further from one edge or both than is given, and one just inside the true gap may be missed. The edges' error also passes into the formation energies of charged states, and of those with a shallow or localised carrier."]}, "run_times": {"this_property": ["Our DFT code, r²SCAN single point (28 atoms, 48 k-points): 10 s on 4 vCPUs (AMD EPYC).", "Our DFT code, HSE06 single point (28 atoms, 20 k-points): 38 s on 16 vCPUs (AMD EPYC).", "Our DFT code, r²SCAN single point with band energies (28 atoms, 108 k-points, bands at 4 k-points): 7 s on 16 vCPUs (AMD EPYC).", "Our DFT code, r²SCAN DFPT Γ-point phonons, permittivity and Born charges with their ground state (28 atoms, 48 k-points, further k-points of its own for the field's response): 37 s on 16 vCPUs (AMD EPYC).", "pydefect, finite-size charge corrections, 9 runs: 2 to 3 s each on 4 vCPUs, summing to 21 s.", "Our DFT code, r²SCAN single point, 4 runs (112 atoms, 1 k-point): from 17 s to 2.1 min (spin-polarised) on 4 vCPUs (Intel Xeon), summing to 3.0 min.", "Its runs, timed or not, include those on the perfect crystal, and any on an element, but not those behind its hull of competing phases."]}}